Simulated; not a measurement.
{"formula": "La2SiO5", "space_group": "P2_1/c", "property": "dielectric response", "method": {"name": "r²SCAN perturbation theory, at 0 K", "program": "dft", "known_error": "In our tests against measurements, in r²SCAN, electronic permittivities of main-group and closed-shell compounds were typically 4% too high (65 crystals), and static ones under 20 were 4% off (85, mostly measured at room temperature)."}, "notes": ["The indices and the reflectance, at normal incidence, hold well below the gap and above the vibrations, and the polarisability is by Clausius and Mossotti's relation. A single permittivity is a mean over directions, and the single index and the reflectance follow from the mean electronic permittivity. The principal indices are listed lowest first, and the birefringence is their spread.", "Tensors have x along a and y in the plane of a and b, and a Born tensor is that of the atom at its site's listed position, with a row for each direction of the field. An element's sites are numbered in the structure's order.", "The listed frequencies are harmonic, at Γ and transverse, with each degenerate set given once. Stability away from Γ wasn't calculated.", "The remaining notes are on the crystal's structure and ground state.", "A crystal with this formula and space group has been made, but this one began from another, predicted structure, and needn't have the same arrangement of atoms.", "The gap in r²SCAN is typically 20 to 30% too narrow, by our tests."], "values": {"static_permittivity": 14.7, "electronic_permittivity": 3.62, "ionic_permittivity": 11.1, "refractive_index": 1.9, "principal_refractive_indices": [1.883, 1.904, 1.92], "birefringence": 0.037, "reflectance_below_the_gap": 0.097, "electronic_polarisability_Å3_per_formula_unit": 13.1, "static_permittivity_tensor": [[16.5, 0, 1.2], [0, 12.7, 0], [1.2, 0, 14.9]], "electronic_permittivity_tensor": [[3.6, 0, 0.04], [0, 3.69, 0], [0.04, 0, 3.57]], "born_charges_e": [{"site": "La1", "mean": 3.97, "tensor": [[4.07, -0.09, 0.05], [-0.09, 4.06, 0.25], [0.05, 0.14, 3.78]]}, {"site": "La2", "mean": 4.07, "tensor": [[4.07, 0.01, -0.03], [0.04, 3.97, -0.55], [-0.12, -0.44, 4.17]]}, {"site": "Si", "mean": 3.17, "tensor": [[3.06, -0.03, 0.16], [-0.05, 3.48, -0.45], [0.42, -0.3, 2.98]]}, {"site": "O1", "mean": -2.2, "tensor": [[-2.33, -0.24, 0.24], [-0.18, -2.1, -0.08], [0.2, 0.02, -2.18]]}, {"site": "O2", "mean": -2.21, "tensor": [[-2.04, 0.27, 0.09], [0.24, -2.8, 0.21], [0.07, 0.07, -1.8]]}, {"site": "O3", "mean": -2.55, "tensor": [[-2.47, -0.05, -0.1], [-0.06, -2.81, -0.1], [-0.1, -0.18, -2.38]]}, {"site": "O4", "mean": -2.16, "tensor": [[-2.11, 0.06, -0.09], [0.1, -1.76, 0.46], [-0.19, 0.36, -2.62]]}, {"site": "O5", "mean": -2.08, "tensor": [[-2.25, -0.06, -0.32], [-0.08, -2.05, -0.31], [-0.33, -0.21, -1.94]]}], "infrared_active_frequencies_cm-1": [77, 78, 96, 100, 103, 114, 115, 155, 170, 170, 172, 177, 190, 200, 204, 227, 239, 239, 245, 253, 253, 301, 301, 349, 358, 367, 389, 412, 429, 442, 471, 487, 498, 515, 529, 531, 553, 793, 801, 839, 848, 869, 888, 955, 962], "permittivity_that_each_adds": [0.16, 0.0, 0.0, 0.0, 0.11, 0.05, 0.0, 1.13, 1.75, 0.29, 0.84, 0.02, 1.24, 2.07, 0.06, 0.46, 0.05, 0.09, 0.07, 0.45, 0.43, 0.13, 0.05, 0.05, 0.05, 0.11, 0.01, 0.2, 0.25, 0.04, 0.01, 0.28, 0.0, 0.0, 0.08, 0.04, 0.0, 0.11, 0.0, 0.03, 0.03, 0.13, 0.13, 0.02, 0.02], "other_optical_frequencies_cm-1": [74, 78, 79, 92, 96, 102, 103, 108, 131, 139, 141, 163, 170, 177, 194, 195, 201, 205, 223, 237, 244, 290, 295, 296, 319, 321, 351, 354, 364, 377, 395, 397, 469, 474, 487, 505, 523, 531, 538, 565, 796, 800, 835, 849, 870, 912, 915, 952], "highest_polar_longitudinal_frequency_cm-1": 987}, "measured": ["Measured: refractive index 1.875 (at 589 nm, greatest principal value).", "Measured: refractive index 1.855 (at 589 nm, middle principal value)."], "structure": {"cell": {"a": 4.28, "b": 10.501, "c": 10.494, "beta": 90.72}, "sites": [["La", "4e", 0.2398, 0.0626, 0.139], ["La", "4e", 0.2447, 0.7081, 0.0787], ["Si", "4e", 0.3325, 0.1359, 0.7004], ["O", "4e", 0.2322, 0.2476, 0.2987], ["O", "4e", 0.2336, 0.5137, 0.2216], ["O", "4e", 0.2471, 0.5973, 0.4821], ["O", "4e", 0.2617, 0.1863, 0.5557], ["O", "4e", 0.2928, 0.6339, 0.7675]], "relaxed_in": "r²SCAN", "starting_structure": "a calculated one from the Alexandria database"}, "ground_state": {"method": "r²SCAN", "program": "dft", "energy_above_hull_meV_per_atom": 66, "magnetic_order": "none"}, "notes_on_the_results": {"notes": ["Of the 11.1 that the ions add to the mean permittivity, 2.07 comes from the vibration at 200 cm⁻¹ (kinetic energy 61% O, 26% La and 14% Si), 1.75 from that at 170 cm⁻¹ (57% O, 26% La and 17% Si) and 1.24 from that at 190 cm⁻¹ (54% O, 33% La and 13% Si). The lowest vibration that adds 0.1 or more is at 77 cm⁻¹ (92% La), and adds 0.16. The polar vibrations' mean frequency, weighted by what each adds and taken over inverse squares, is 189 cm⁻¹.", "The lowest optical vibration's kinetic energy is 84% La and 11% O, and the highest one's 54% O and 46% Si.", "The structure's symmetry forbids piezoelectricity.", "The remaining notes are on the crystal's structure and ground state.", "The crystal lies 66 meV per atom above another structure of this formula, one from the Materials Project in space group P2_1/c too but with its atoms arranged differently."]}, "run_times": {"this_property": ["r²SCAN DFPT Γ-point phonons, permittivity and Born charges with their ground state (32 atoms, 24 k-points, further k-points of its own for the field's response): 1.9 min on 16 vCPUs (AMD EPYC)."]}}